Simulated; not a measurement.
{"formula": "InAsO4", "space_group": "Cmcm", "property": "large polarons", "method": {"name": "r²SCAN, by Fröhlich's model and Feynman's solution of it, from the band masses, the Born charges and the vibrations at Γ", "program": "dft", "known_error": "In our tests on six simple semiconductors and halides, the electrons' coupling lay within 20% of the value that follows from measurements in five (listed by Devreese, arXiv:cond-mat/0004497) and was half of it in CuCl (whose measured phonon we took from memory), and holes, edges of d or f bands and compounds of Pb, Bi or Po weren't tested."}, "notes": ["Spin–orbit coupling is left out. Where an edge is made of the levels of In or As, other than s levels, it can change that carrier's mass severalfold, and the other values change with the mass.", "Masses are in electron masses, at the polar phonons' energy from each band edge, and α is the Fröhlich coupling. The model leaves out short-range forces, which can trap a carrier whatever its α.", "Here k is in the reciprocal vectors of the cell that is given.", "The remaining notes are on the crystal's structure and ground state.", "The gap of an oxide of Zn, Cd, In or tetravalent Sn in r²SCAN is often half the real one."], "structure": {"cell": {"a": 5.587, "b": 8.2, "c": 6.863}, "sites": [["In", "4a", 0, 0, 0], ["As", "4c", 0, 0.3547, 0.25], ["O", "8f", 0, 0.2525, 0.0405], ["O", "8g", 0.2495, 0.9763, 0.25]], "relaxed_in": "r²SCAN", "starting_structure": "a calculated one, made by putting other elements into a structure from the Materials Project or the Crystallography Open Database and relaxing it with the learned potential PET-OMat"}, "values": {"electron_frohlich_coupling": 1.68, "electron_polaron_binding_meV": 93, "electron_polaron_mass_m_e": 0.43, "hole_frohlich_coupling": 4.18, "hole_polaron_binding_meV": 244, "hole_polaron_mass_m_e": 6.4, "mean_longitudinal_polar_phonon_meV": 54}, "ground_state": {"method": "r²SCAN", "program": "dft", "energy_above_hull_meV_per_atom": 0, "magnetic_order": "none"}, "notes_on_the_results": {"notes": ["ε∞ is 3.42 and ε₀ is 9.45, and 1/ε∞ − 1/ε₀, as a mean over directions, is 0.182. The longitudinal polar modes that screen most lie between 20 and 116 meV. One mean stands for them only roughly.", "Electrons, at Γ: the conductivity mass is 0.31, and α uses ⟨√m⟩² = 0.31. Summed over the polar modes, α is 1.68, and with a mean phonon of 54 meV the length √(ħ/2mω) is 15.1 Å. The polaron is bound by 92.8 meV, and its mass is 0.43.", "Holes, at the zone-boundary point k = (0, 1, 0): the conductivity mass is 1.9, and α uses ⟨√m⟩² = 2.0. Summed over the polar modes, α is 4.18, and with a mean phonon of 55 meV the length √(ħ/2mω) is 5.9 Å. The polaron is bound by 244 meV, and its mass is 6.4. With the band's anisotropy, the coupling adds to the polaron's mass, to first order, as α = 5.22 would in a round band. By direction and band, the masses run from about 0.88 to 4.1 or more, so one mass stands for them only roughly. So heavy a carrier, with so short a length, may really be a small polaron, which this model doesn't describe. The band is no ellipsoid, and by a rough estimate its warping could change the polaron's mass by a tenth to a fifth.", "Each band within 0.12 eV of an edge is calculated out to 0.4 Å⁻¹ from it, and interpolated smoothly between the calculated directions. The conductivity mass is from the carriers' mean squared speed in those bands, by Boltzmann's weights. Their kT is set to two fifths of the phonons' energy, so that a parabolic band's current would be carried at that energy.", "For the coupling and the range of masses, a band is taken as a parabola in each direction, which understates α and the polaron's mass where it flattens further out. Where it doesn't reach the phonons' energy, the parabola is fitted where it comes nearest to that, and is rough. In the coupling, a split-off band counts by its Boltzmann factor at 300 K, or is left out if it's over 0.04 eV away and flat in some direction. A polaron's mass is the conductivity mass times the factor that Feynman's whole solution gives for the ellipsoid that best fits its band."]}, "run_times": {"this_property": ["r²SCAN DFPT Γ-point phonons, permittivity and Born charges with their ground state (12 atoms, 96 k-points, further k-points of its own for the field's response): 43 s on 16 vCPUs (Intel Xeon).", "r²SCAN single point with band energies, 2 runs (12 atoms, 60 k-points, bands at 56 k-points): 14 s each on 4 vCPUs (Intel Xeon).", "Together these used 13 vCPU-minutes."]}}